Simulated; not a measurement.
{"formula": "Sb2Se", "space_group": "P1", "property": "Bader charges", "method": {"name": "r²SCAN+rVV10, with Bader's analysis of the density", "program": "our DFT code", "known_error": "In our tests on over 100 crystals, our DFT code's and VASP's mean charges of an element differed by 0.01 e in the median, and by about 0.3 e at most, in perchlorates, where our DFT code's match a calculation with all the electrons."}, "notes": ["Sites are numbered by element in the order of the structure's list, and are given only where an element's atoms differ by 0.05 e or more.", "A Bader charge is not an oxidation state: in a salt it's usually smaller, and in an alloy it also counts how the atoms share the space.", "Our own script averages the atoms' charges, and gives any maximum of the density on a bond between two like atoms of a non-metal or metalloid to those atoms.", "The values leave out spin–orbit coupling.", "The remaining notes are on the crystal's structure and ground state.", "Without spin–orbit coupling, a narrow gap in r²SCAN+rVV10 of a compound of Sb, Te, Hg or Tl can be too wide as well as too narrow."], "caution": "The crystal's structure or ground state is in some doubt; see the notes after the results.", "structure": {"cell": {"a": 4.593, "b": 6.267, "c": 7.783, "alpha": 66.85, "beta": 88.97, "gamma": 68.53}, "sites": [["Sb", "1a", 0, 0, 0], ["Sb", "1a", 0.0513, 0.8876, 0.5707], ["Sb", "1a", 0.3702, 0.0735, 0.2515], ["Sb", "1a", 0.8495, 0.5962, 0.278], ["Se", "1a", 0.2242, 0.4416, 0.5849], ["Se", "1a", 0.4572, 0.7296, 0.8675]], "relaxed_in": "r²SCAN+rVV10", "starting_structure": "a calculated one from the Alexandria database"}, "values": {"mean_charges_e": {"Sb": 0.32, "Se": -0.63}, "charges_of_unlike_sites_e": {"Sb1": 0.36, "Sb2": 0.65, "Sb3": -0.08, "Sb4": 0.33}, "mean_basin_volumes_Å3": {"Sb": 30.8, "Se": 33.3}}, "ground_state": {"method": "r²SCAN+rVV10", "program": "our DFT code", "energy_above_hull_meV_per_atom": 98, "magnetic_order": "none"}, "notes_on_the_results": {"notes": ["The remaining notes are on the crystal's structure and ground state.", "Another structure of this formula, one built by analogy with a form of Sb₂Te, in space group P-3m1, lies 76 meV per atom below the crystal."]}, "run_times": {"this_property": ["Our DFT code, r²SCAN+rVV10 single point with Bader charges (6 atoms, 240 k-points): 21 s on 16 vCPUs (Intel Xeon)."]}}